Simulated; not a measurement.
{"fragment": "CHCHCHCHCC", "formula": "C6H4", "face": "Mo(110)", "about": "Part of a network of reactions for the thermal atomic layer deposition of Mo on itself. The slab was cut from the crystal at rev-vdW-DF2's lattice (a = 3.149 Å), and is 6.7 Å thick, with its lowest 50% of atoms held. In rev-vdW-DF2's tests of this slab with Cl, CO and an adatom, a finer k-mesh than the energies' moved an energy of adsorption by up to 0.03 eV (1.5%), a wider cell (where the site was the same) by 0.02 eV (0.8%), and more held layers by 0.02 eV (0.9%), where the percentages are of those energies' mean size. ", "method": "Plane-wave PAW DFT. rev-vdW-DF2 made the structures and vibrations, from starts that learned potentials proposed, and r²SCAN+rVV10, optB88-vdW and RPBE are single points on those structures. optB88-vdW is close kin to rev-vdW-DF2, so their agreement shows little, and RPBE has no dispersion, so it binds large fragments too weakly. A star marks what is adsorbed. Each fragment is alone in its cell on a clean face, where a film that grows is crowded and rough. Energies are electronic, with no zero-point energy unless they say so. The slab is Mo64, with its lowest 32 atoms held, in a cell of 1.12 nm² by 22.5 Å, with a dipole correction. Its k-mesh is 2×2 shifted for structures and 3×3 for energies, which are extrapolated from a Gaussian smearing of 0.2 eV. Each energy had a search for lower electronic states. rev-vdW-DF2's also tested for a magnet, and the other methods have spin only where it found one. Free molecules and solids were relaxed in rev-vdW-DF2 too, in cells and meshes of their own, and each method has one cutoff for them and the slab. Atoms count as bonded within 1.22 times the sum of their covalent radii plus 0.1 Å, and hollows of different stacking aren't told apart. Wavenumbers are with the slab held still, so by the reduced mass the stretch of a bond to one of its atoms is too low, by up to about half where that atom is much the lighter.", "search": "The learned potential PET-MAD relaxed 112 starts, which were made by docking it at random sites. It then tried 96 changes to the lowest. Another learned potential relaxed 144 more starts. DFT relaxed 5 of the proposed structures.", "known_errors": ["Against 9 binding energies of H, O and small molecules on Ru, Rh and Ir, derived from measurements, the mean absolute error was 0.33 eV (29% of the mean size) in rev-vdW-DF2, 0.49 (43%) in r²SCAN+rVV10, 0.33 (29%) in optB88-vdW and 0.29 (25%) in RPBE. In rev-vdW-DF2, all of them were too strong. RPBE's error is mostly that of NH₃ and two alkanes, which it binds too weakly or not at all. In rev-vdW-DF2, 7 differences between them of over 0.2 eV (0.61 on average) were 25% off, and 100% had the right sign. So rev-vdW-DF2 missed our pass mark (0.2 eV and 25%, with differences under 50% off and 85% right in sign). Trends between faces are barely tested. No measured case had a halogen, a precursor or a large ligand, or was on Mo or a compound.", "A random 75 early fragments were searched again, about three times as hard and from another seed. In rev-vdW-DF2 that found a state over 0.1 eV lower (3% of a mean formation energy) in 6 of them, by at most 0.8 eV. The larger ones among them had had about 50 to 65 starts on PET-MAD, where later ones have 112."], "first_starts_that_became_something_else_on_PET-MAD": {"cyclo[CCCHCHCHCH]*": 3, "cyclo[C(C)CHCHCHCH]*": 2, "cyclo[CCCH(CHCHCH)]*": 1, "CHCCHCHCC* + H*": 1, "others": 1}, "formation_energy_eV": {"reaction": "6 CH4(g) → CHCHCHCHCC* + 10 H2(g)", "rev-vdW-DF2": 4.36, "r²SCAN+rVV10": 4.95, "optB88-vdW": 4.55, "RPBE": 6.47, "range": "2.11 eV, 42% of their mean size (0.59 eV without RPBE)", "signs": "agree"}, "in_rev-vdW-DF2": {"bonded": "C to 3 Mo (×3); C to 1 Mo (×2); C to 2 Mo; H to 1 Mo", "bonds_to_the_slab_Å": {"C1–Mo(s)": [2.05, 2.2, 2.21], "C2–Mo(s)": [2.21, 2.23, 2.49], "C3–Mo(s)": [2.23], "C5–Mo(s)": [2.49, 2.5], "C7–Mo(s)": [2.23], "C9–Mo(s)": [2.16, 2.31, 2.31], "H10–Mo(s)": [2.1]}, "own_bonds_Å": {"C1–C2": 1.39, "C2–C3": 1.43, "C3–C5": 1.47, "C5–C7": 1.46, "C7–C9": 1.45, "C9–H10": 1.15}, "bader_charge_e": -2.22, "bader_charges_e": {"C1": -0.72, "C2": -0.52, "C3": -0.1, "C5": -0.21, "C7": -0.15, "C9": -0.62}, "work_function_eV": {"clean": 4.84, "with_it": 4.52}, "d_band_centre_of_the_bonded_atoms_when_clean_eV": -0.21, "largest_move_of_a_slab_atom_Å": 0.17, "wavenumbers_cm-1": "162 232 263 298 333 401 408 420 428 455 490 582 624 710 721 780 856 918 953 1075 1141 1170 1205 1297 1324 1449 2509 2823 3033 3040", "poses_and_their_eV_above_it_on_the_structures_mesh": [["C to 3 Mo (×3); C to 1 Mo (×2); C to 2 Mo; H to 1 Mo", 0.0], ["C to 3 Mo (×3); C to 1 Mo (×3); H to 1 Mo", 0.02], ["C to 3 Mo (×3); C to 1 Mo (×2); C to 2 Mo; H to 1 Mo", 0.13], ["C to 3 Mo (×4); C to 1 Mo (×2); H to 1 Mo", 0.3]], "structure_Å": "C1 0.00 0.00 1.39; C2 0.99 -0.95 1.58; C3 2.10 -1.58 2.22; H4 2.80 -1.02 2.85; C5 2.28 -3.03 2.08; H6 1.39 -3.63 2.36; C7 3.56 -3.70 2.27; H8 3.61 -4.55 2.96; C9 4.75 -3.23 1.61; H10 5.65 -3.79 2.04; Mo(s) 1.45 0.93 0.03; Mo(s) -0.42 -1.68 0.02; Mo(s) -1.33 0.95 0.15; Mo(s) 2.37 -1.65 0.01; Mo(s) 3.29 -4.20 0.11; Mo(s) 6.07 -4.30 0.04; Mo(s) 5.07 -1.69 0.11"}, "run_times": ["a search for a fragment's poses with the learned potential PET-MAD (74 atoms): 356 s on 16 vCPUs (AMD EPYC).", "relaxations with a learned potential, and not DFT (74 atoms): 15 s on one shared H100.", "rev-vdW-DF2 relaxation of a slab, 6 runs (64 to 74 atoms): 29 to 181 s each on 16 vCPUs (AMD EPYC).", "rev-vdW-DF2 single point on a slab, with a search for lower electronic states, 4 runs (64 to 74 atoms): 19 to 994 s each on 16 vCPUs (AMD EPYC, Intel Xeon).", "r²SCAN+rVV10 single point on a slab, with a search for lower electronic states, 2 runs (64 to 74 atoms): 123 to 402 s each on 16 vCPUs (AMD EPYC, Intel Xeon).", "optB88-vdW single point on a slab, with a search for lower electronic states, 2 runs (64 to 74 atoms): 37 to 46 s each on 16 vCPUs (AMD EPYC).", "RPBE single point on a slab, with a search for lower electronic states, 2 runs (64 to 74 atoms): 32 to 269 s each on 16 vCPUs (AMD EPYC, Intel Xeon).", "rev-vdW-DF2 force constants of an adsorbate by finite differences in the DFT code, 2 runs (74 atoms): 365 to 410 s each on 16 vCPUs (AMD EPYC)."]}